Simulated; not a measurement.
{"material": "amorphous SiO₂/largely crystalline HfO₂ with an oxide layer of V, at 3.6×10¹⁴ cations/cm²", "family": "thinner and thicker dipole layers between amorphous silica and largely crystalline hafnia", "design": {"dopant": "V", "codopant": null, "share": 50, "cations": 4}, "added_cations_1e14_per_cm2": {"V": 3.63}, "method": "Learned potentials made this structure. NEP89 quenched the two films, and PET-MAD relaxed them, and then, with every mass set to 25 u, melted the middle of the stack at 5000 K, held it at 3200 K for 4.5 ps, cooled it to 1400 K in 9 ps and then to 100 K, and relaxed it. r²SCAN at 500 eV (PAW, Γ point, dipole correction) then relaxed it for up to 12 steps, towards 0.12 eV/Å. Atoms tagged 0 stayed where the potentials put them, and those tagged 2 moved as one body. The undoped stacks' and crystalline oxides' values were calculated beforehand in the DFT code, with the same PAW files. A threshold shift is the vacuum step of a blank, which is the same stack with a layer of HfO₂, less this stack's. The blank's layer has as many cations as this one. What HSE06 adds to the blank is taken from a blank with eight. No cell was tested for whether bonds still join the silica to the hafnia.", "check_against_measurements": "At this dose the method failed its check. With La, Al and Y, mean shifts from the blank were 0.165 V off, where predicting no shift gives 0.166, though the three came out in the measured order. From the stack with no layer, which wasn't the check's zero, they were 0.05 V off. The measured values were interpolated or scaled from other doses, and the other elements and quantities are unchecked at this one. No measured shift was compared for V.", "limits": "There is no silicon channel, gate metal or fixed charge, and the layer was put at the interface by hand. The potentials have no explicit long-range electrostatics. PET-MAD's energies favour large dipoles more than r²SCAN's do, so it probably exaggerates differences between layers. The slab's free faces can set its gap. The melt's height is fixed by an assumed volume for each oxide, which the added thickness mostly repeats.", "note": "This is one small glass. Its step scatters from glass to glass by 0.6 to 1.2 V, depending on the layer, so only the mean of many is a prediction. A state's shares are as the DFT code divides it among the atoms, and another division would give other shares.", "zero_of_the_shifts": "The blank only adds HfO₂ to HfO₂, which should shift nothing, yet its vacuum step lies 0.21 ± 0.05 V from that of the stack with no layer, for an unknown cause. So the zero of these shifts is unsure by about that much, and those from the blank were mostly more negative than the measured ones. This layer's mean shift is negative from the blank and positive from the stack with no layer, so the calculation doesn't show which way it moves a threshold.", "threshold_shift_of_all_cells_V": {"mean": -0.183, "standard_error": 0.064, "cells": 127, "mean_from_the_stack_with_no_layer": 0.032}, "r2SCAN": {"vacuum_step_hafnia_less_silica_eV": -0.842, "slab_gap_eV": 2.23, "highest_filled_state_shares": {"O": 0.95, "Si": 0.0, "Hf": 0.05, "V": 0.0}, "lowest_empty_state_shares": {"O": 0.26, "Si": 0.01, "Hf": 0.02, "V": 0.71}, "threshold_shift_V": -0.501, "largest_force_left_eV_per_angstrom": 0.056, "dopants": {"V": {"effective_coordination_number": 3.74, "oxygen_bond_angstrom": 1.702, "share_of_its_oxygens_on_Si": 0.31, "share_of_its_oxygens_on_Hf": 0.69}}, "Si_O_Si_bridges": 39, "oxygens_on_one_Si": 18, "O_O_bonds": 0}, "structure_from_the_learned_potentials": {"cell_angstrom": [10.5, 10.5, 28.0], "elements": "O O O O O Si Si O Si Si Si O Si Si O O O Si O Si Si O O Si Si Si O O O O O Si O O O O O O O O Si O O O Si O O O O O O O O Si O O O Si Si O Si Si Si O Si O Si O O O O O Hf O O O Hf O Hf O O O O O O O Hf O O O Hf Hf O O O O Hf O O O O O O Hf Hf O Hf O Hf O O Hf O O Hf Hf O O Hf O Hf O Hf O Hf O Hf O O Hf O Hf O O Hf O O O O O O O Hf Hf O O O O O V O V V O O V O O", "tags": "10101100000011110010110100110001001100111010000101011100101101001011011021122222121211221221222121211111111222211122211221121112221212122121121111111111111111", "positions_angstrom": [[8.202, 5.754, 12.128], [6.463, 9.793, 5.07], [6.919, 2.81, 18.889], [7.145, 3.904, 5.451], [7.252, 1.246, 11.797], [9.417, 0.72, 8.866], [5.062, 9.721, 5.908], [4.737, 3.018, 5.994], [2.286, 0.317, 5.988], [1.471, 7.931, 7.257], [6.609, 5.971, 8.343], [3.157, 4.156, 7.724], [2.091, 7.341, 10.072], [8.442, 6.065, 10.561], [1.278, 7.943, 8.823], [9.551, 9.591, 12.073], [5.326, 6.929, 7.969], [5.747, 4.28, 6.186], [7.754, 8.438, 15.166], [3.699, 2.698, 7.184], [10.116, 8.761, 10.815], [2.56, 2.905, 9.895], [3.79, 0.089, 5.352], [1.124, 1.495, 14.873], [8.681, 3.822, 6.019], [6.807, 9.943, 8.337], [10.088, 9.941, 9.627], [3.575, 8.015, 10.129], [4.597, 8.189, 5.798], [6.177, 4.528, 7.736], [0.676, 4.201, 8.363], [3.807, 1.794, 9.829], [8.748, 3.639, 7.639], [8.982, 10.395, 5.131], [9.121, 7.521, 10.374], [6.947, 6.007, 9.905], [1.889, 9.407, 6.699], [8.011, 6.479, 7.622], [0.286, 1.344, 13.528], [7.777, 0.612, 8.906], [2.171, 4.279, 9.028], [4.516, 2.015, 8.403], [9.771, 2.171, 9.577], [9.978, 0.842, 7.347], [9.97, 1.032, 5.731], [5.452, 10.163, 7.447], [8.366, 7.775, 5.308], [2.273, 5.696, 9.888], [2.732, 6.909, 7.004], [8.426, 10.441, 16.879], [0.962, 0.732, 5.124], [1.21, 4.936, 17.629], [3.587, 0.163, 9.799], [7.54, 10.009, 15.53], [9.45, 2.54, 5.372], [2.49, 1.681, 6.861], [5.07, 1.107, 13.412], [7.912, 9.303, 5.649], [4.489, 9.366, 10.253], [6.008, 9.27, 9.622], [9.066, 6.73, 6.363], [5.627, 2.114, 18.259], [4.341, 6.862, 6.659], [4.889, 5.607, 5.754], [5.892, 1.955, 12.208], [9.337, 5.275, 5.681], [9.737, 3.68, 8.912], [4.79, 2.128, 11.05], [0.046, 7.358, 6.693], [1.051, 7.964, 11.197], [9.281, 4.797, 9.989], [7.828, 9.237, 7.283], [9.603, 9.399, 21.39], [2.711, 1.096, 14.587], [5.641, 2.506, 16.711], [0.216, 0.649, 21.111], [6.935, 7.648, 22.481], [5.783, 2.399, 22.92], [4.344, 2.397, 21.401], [2.975, 9.39, 22.863], [9.087, 9.458, 19.178], [0.531, 5.899, 22.926], [0.531, 0.616, 16.079], [5.784, 5.902, 22.92], [2.34, 0.003, 12.172], [8.061, 0.453, 14.357], [6.935, 4.149, 22.486], [2.974, 5.893, 22.874], [10.316, 5.71, 15.326], [0.217, 4.147, 21.114], [9.6, 2.399, 21.393], [5.028, 9.506, 17.593], [2.938, 0.647, 20.915], [5.464, 4.147, 21.104], [2.975, 2.389, 22.879], [3.328, 3.653, 16.878], [9.602, 5.899, 21.389], [9.48, 5.873, 19.295], [0.532, 2.396, 22.93], [4.07, 5.568, 19.047], [6.204, 0.563, 18.433], [4.282, 2.399, 19.142], [2.727, 5.728, 14.968], [4.544, 1.509, 15.394], [8.537, 6.652, 15.633], [1.046, 3.091, 15.382], [10.468, 9.503, 17.096], [5.465, 7.645, 21.095], [4.346, 5.895, 21.4], [2.941, 7.635, 20.915], [8.222, 2.402, 22.858], [8.256, 7.444, 18.818], [4.102, 7.805, 16.926], [3.702, 0.525, 17.063], [1.683, 7.644, 22.5], [1.682, 4.144, 22.506], [8.191, 4.149, 20.901], [8.88, 3.142, 13.006], [5.516, 6.3, 17.912], [8.191, 0.653, 20.901], [6.932, 0.649, 22.484], [1.215, 9.785, 18.536], [2.635, 4.025, 18.775], [8.222, 9.399, 22.851], [2.776, 7.659, 15.45], [7.609, 5.9, 17.19], [8.215, 0.81, 18.833], [2.939, 4.136, 20.922], [0.532, 9.396, 22.927], [4.348, 9.395, 21.392], [6.442, 8.151, 18.129], [1.684, 0.645, 22.502], [9.341, 3.85, 16.994], [0.219, 7.649, 21.106], [8.271, 4.321, 18.779], [5.784, 9.399, 22.914], [8.223, 5.903, 22.853], [4.315, 3.379, 14.456], [8.193, 7.647, 20.898], [4.071, 9.616, 19.282], [9.4, 7.73, 17.168], [5.462, 0.649, 21.099], [9.017, 0.89, 12.751], [2.582, 0.597, 18.845], [6.264, 3.495, 12.688], [7.66, 5.079, 14.599], [4.752, 9.563, 11.856], [1.1, 8.381, 15.901], [6.823, 5.786, 19.359], [3.629, 10.259, 13.023], [3.453, 8.903, 14.104], [7.753, 4.334, 13.09], [3.876, 4.548, 15.553], [5.928, 10.316, 15.788], [5.207, 5.451, 16.093], [0.27, 4.369, 16.305], [9.335, 2.389, 19.25], [1.676, 2.338, 18.903]]}, "structure_after_r2SCAN": {"cell_angstrom": [10.5, 10.5, 28.0], "elements": "O O O O O Si Si O Si Si Si O Si Si O O O Si O Si Si O O Si Si Si O O O O O Si O O O O O O O O Si O O O Si O O O O O O O O Si O O O Si Si O Si Si Si O Si O Si O O O O O Hf O O O Hf O Hf O O O O O O O Hf O O O Hf Hf O O O O Hf O O O O O O Hf Hf O Hf O Hf O O Hf O O Hf Hf O O Hf O Hf O Hf O Hf O Hf O O Hf O Hf O O Hf O O O O O O O Hf Hf O O O O O V O V V O O V O O", "tags": "10101100000011110010110100110001001100111010000101011100101101001011011021122222121211221221222121211111111222211122211221121112221212122121121111111111111111", "positions_angstrom": [[8.154, 5.61, 12.157], [6.463, 9.793, 5.07], [7.025, 2.774, 19.175], [7.145, 3.904, 5.451], [7.288, 1.176, 12.062], [9.404, 0.728, 8.874], [5.062, 9.721, 5.908], [4.737, 3.018, 5.994], [2.286, 0.317, 5.988], [1.471, 7.931, 7.257], [6.609, 5.971, 8.343], [3.157, 4.156, 7.724], [2.086, 7.381, 10.077], [8.414, 6.035, 10.616], [1.291, 7.987, 8.82], [9.601, 9.633, 12.156], [5.326, 6.929, 7.969], [5.747, 4.28, 6.186], [7.864, 8.332, 15.528], [3.699, 2.698, 7.184], [10.081, 8.78, 10.878], [2.649, 2.969, 9.946], [3.79, 0.089, 5.352], [1.185, 1.403, 15.218], [8.681, 3.822, 6.019], [6.807, 9.943, 8.337], [10.017, 9.929, 9.655], [3.566, 8.063, 10.153], [4.597, 8.189, 5.798], [6.177, 4.528, 7.736], [0.676, 4.201, 8.363], [3.896, 1.848, 9.893], [8.748, 3.639, 7.639], [8.982, 10.395, 5.131], [9.08, 7.51, 10.517], [6.94, 6.012, 9.909], [1.889, 9.407, 6.699], [8.011, 6.479, 7.622], [0.31, 1.262, 13.886], [7.762, 0.636, 8.884], [2.181, 4.298, 9.036], [4.516, 2.015, 8.403], [9.773, 2.179, 9.567], [9.978, 0.842, 7.347], [9.97, 1.032, 5.731], [5.452, 10.163, 7.447], [8.366, 7.775, 5.308], [2.266, 5.734, 9.871], [2.732, 6.909, 7.004], [8.518, 10.348, 17.231], [0.962, 0.732, 5.124], [1.285, 4.854, 18.053], [3.641, 0.223, 9.938], [7.649, 9.909, 15.878], [9.45, 2.54, 5.372], [2.49, 1.681, 6.861], [5.055, 1.07, 13.564], [7.912, 9.303, 5.649], [4.513, 9.388, 10.341], [6.009, 9.299, 9.645], [9.066, 6.73, 6.363], [5.727, 2.041, 18.606], [4.341, 6.862, 6.659], [4.889, 5.607, 5.754], [5.916, 1.918, 12.385], [9.337, 5.275, 5.681], [9.734, 3.687, 8.913], [4.918, 2.142, 11.117], [0.046, 7.358, 6.693], [1.034, 7.993, 11.19], [9.276, 4.814, 9.979], [7.828, 9.237, 7.283], [9.716, 9.336, 21.793], [2.764, 0.998, 14.932], [5.652, 2.36, 17.045], [0.328, 0.586, 21.513], [7.047, 7.586, 22.884], [5.896, 2.336, 23.323], [4.456, 2.334, 21.803], [3.088, 9.328, 23.266], [9.199, 9.392, 19.569], [0.644, 5.837, 23.329], [0.6, 0.513, 16.424], [5.896, 5.84, 23.323], [2.415, -0.026, 12.434], [8.145, 0.316, 14.653], [7.048, 4.087, 22.889], [3.086, 5.831, 23.277], [10.431, 5.611, 15.746], [0.329, 4.085, 21.516], [9.713, 2.337, 21.796], [5.146, 9.43, 17.984], [3.05, 0.585, 21.318], [5.576, 4.084, 21.507], [3.087, 2.327, 23.282], [3.405, 3.642, 17.291], [9.714, 5.837, 21.792], [9.598, 5.811, 19.691], [0.644, 2.334, 23.333], [4.198, 5.511, 19.452], [6.319, 0.496, 18.807], [4.409, 2.324, 19.527], [2.928, 5.672, 15.336], [4.61, 1.342, 15.697], [8.649, 6.55, 16.019], [1.14, 2.991, 15.758], [10.607, 9.411, 17.477], [5.577, 7.583, 21.498], [4.459, 5.832, 21.802], [3.054, 7.572, 21.317], [8.335, 2.34, 23.261], [8.381, 7.384, 19.212], [4.274, 7.731, 17.252], [3.787, 0.41, 17.421], [1.796, 7.582, 22.902], [1.794, 4.081, 22.909], [8.304, 4.086, 21.304], [8.908, 3.081, 13.183], [5.642, 6.223, 18.306], [8.304, 0.59, 21.304], [7.044, 0.587, 22.886], [1.308, 9.764, 18.939], [2.734, 3.983, 19.188], [8.335, 9.337, 23.254], [2.969, 7.61, 15.769], [7.737, 5.794, 17.566], [8.322, 0.735, 19.218], [3.051, 4.074, 21.325], [0.645, 9.334, 23.33], [4.461, 9.333, 21.795], [6.562, 8.082, 18.535], [1.796, 0.582, 22.904], [9.446, 3.723, 17.378], [0.332, 7.587, 21.508], [8.405, 4.252, 19.176], [5.896, 9.336, 23.316], [8.336, 5.84, 23.256], [4.407, 3.241, 14.858], [8.306, 7.584, 21.301], [4.189, 9.545, 19.666], [9.508, 7.665, 17.533], [5.574, 0.586, 21.501], [9.057, 0.837, 13.048], [2.708, 0.54, 19.237], [6.292, 3.441, 12.935], [7.813, 5.09, 14.763], [4.794, 9.482, 11.955], [1.326, 8.301, 16.351], [6.958, 5.737, 19.746], [3.744, 10.162, 13.205], [3.591, 8.846, 14.353], [7.796, 4.293, 13.274], [4.028, 4.452, 15.949], [6.03, 10.209, 16.117], [5.384, 5.31, 16.507], [0.378, 4.26, 16.714], [9.431, 2.314, 19.651], [1.81, 2.284, 19.317]]}, "run_times": ["melt and quench of 2 cells with the learned potential PET-MAD, 64 runs (158 atoms): 4,164 to 5,514 s each on 4 vCPUs (AMD EPYC).", "r²SCAN relaxation, 128 runs (158 atoms): 107 to 878 s each on 16 vCPUs (AMD EPYC, Intel Xeon).", "HSE06 single point, 4 runs (158 atoms): 490 to 1,251 s each on 16 vCPUs (AMD EPYC, Intel Xeon)."]}